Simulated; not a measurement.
{"formula": "K4AgPu3S8", "space_group": "C2/m", "property": "orbital make-up of the electronic states", "method": {"name": "r²SCAN+rVV10, with Löwdin's projections of the states", "program": "our DFT code", "known_error": "In our tests on 61 crystals, our DFT code and VASP agreed within 0.05 eV on a centre and 1 point on a share nine times in ten, but another choice of orbitals often changes a share by 10 to 60% of itself, and typically moves a centre by 0.1 eV, or by 0.3 for an early metal's d and 0.7 for a metal's p."}, "notes": ["Our DFT code projects the states on free atoms' orbitals, made orthogonal by Löwdin's method, and our own script averages over energy, so counts and shares are approximate.", "A shell's centre is the mean energy of the middle 80% of its filled states, over all its element's atoms, and its marks are the means around their 10% and 90% points. Its count includes its share of the bonds, so a formally empty shell has one too.", "Energies are from the Fermi level, and states are counted down to −12 eV, or −17 for K 3p, Pu 6d and S 3p. A shell may have gaps between its marks, so its centre is a mean and needn't be a level. Weight in a distant band can pull a mark far out, and the centre too.", "In reality the 5f states of Pu are much changed by spin–orbit coupling and by correlation, which are left out, so their figures are only a rough guide.", "Densities of states are of both spins, and are converged to about 5%, except beside narrow peaks and in dips. Those at the Fermi level are averaged over about 0.1 eV, so beside a steep edge they take in its tail.", "The empty d shell of K isn't projected on, though those of Ca, Sr and Ba are. So the other atoms' figures take in part of that weight, and can read up to about a fifth higher than they would beside one of those three.", "The rest of the states lies in shells that aren't named, such as most elements' outer s, or in no orbital, as between the atoms. Most metals' empty p shells aren't projected on, so their neighbours' counts and shares take in part of that weight.", "The d shell of Pu is wide enough to take in part of the neighbours' states, so its weight in the filled states and at the Fermi level can be too high.", "The remaining notes are on the crystal's structure and ground state.", "A partly filled 5f shell has several states in r²SCAN, and a calculation can end in one that is up to 0.1 eV per atom above the lowest, with another gap and another ranking of the magnetic orders.", "r²SCAN puts the filled 5f levels of plutonium too high and the empty ones too low, which can close a gap, and then makes its magnetic order unreliable.", "r²SCAN+rVV10 can give a metal moments that are too large, or that the real one lacks, and can choose the wrong order."], "caution": "The crystal's structure or ground state is in some doubt; see the notes after the results.", "values": {"filled_shells": {"K 3p": {"electrons_per_atom": 6.0, "centre_eV": -13.87, "lower_mark_eV": -14.1, "upper_mark_eV": -13.3}, "Ag 4d": {"electrons_per_atom": 9.9, "centre_eV": -3.0, "lower_mark_eV": -3.7, "upper_mark_eV": -1.2}, "Pu 6d": {"electrons_per_atom": 2.3, "centre_eV": null, "lower_mark_eV": null, "upper_mark_eV": -2.1}, "Pu 5f": {"electrons_per_atom": 5.1, "centre_eV": -1.55, "lower_mark_eV": -2.6, "upper_mark_eV": -0.5}, "S 3p": {"electrons_per_atom": 4.7, "centre_eV": -2.6, "lower_mark_eV": -3.8, "upper_mark_eV": -1.2}}, "states_at_the_fermi_level_per_eV_per_atom": 0.49, "mean_states_per_eV_per_atom_in_ranges_from_the_fermi_level": {"−1.5 to 0 eV": 0.58, "−0.3 to 0 eV": 0.29, "0 to 0.3 eV": 0.46, "0 to 1.5 eV": 0.33}, "shares_at_the_fermi_level_percent": {"Pu 5f": 88, "S 3p": 6, "Pu 6d": 3, "Ag 4d": 1, "the rest": 1}, "states_at_the_fermi_level_per_eV_per_atom_of_its_element": {"Ag 4d": 0.083, "Pu 6d": 0.078, "Pu 5f": 2.32, "S 3p": 0.064}}, "structure": {"cell": {"a": 13.961, "b": 8.159, "c": 8.563, "beta": 122.55}, "sites": [["K", "2a", 0, 0, 0], ["K", "2b", 0, 0.5, 0], ["K", "4e", 0.25, 0.25, 0], ["Ag", "2c", 0, 0, 0.5], ["Pu", "2d", 0, 0.5, 0.5], ["Pu", "4f", 0.25, 0.25, 0.5], ["S", "4i", 0.2421, 0, 0.7037], ["S", "4i", 0.2647, 0, 0.2947], ["S", "8j", 0.0196, 0.2583, 0.2972]], "relaxed_in": "r²SCAN+rVV10", "starting_structure": "a calculated one from the Alexandria database"}, "ground_state": {"method": "r²SCAN+rVV10", "program": "our DFT code", "energy_above_hull_meV_per_atom": 33, "magnetic_order": "ferromagnetic", "kind_of_order_is_decided_in_this_method": false}, "notes_on_the_results": {"notes": ["Part of Pu 6d lies far down, among the s bands, which pull its lower mark down to −12.4 eV, and can pull its centre too, which comes out at −4.92 eV, so neither is given as a value.", "Within 1.5 eV of the Fermi level the density of states, per eV and atom and averaged over about 0.1 eV, is highest (1.31) at the lower end of that range. Unaveraged, it is under 0.002, as in a gap or a very light band, from about +1.18 to +1.57 eV.", "The remaining notes are on the crystal's structure and ground state.", "The ground state's moments on plutonium are the spins alone, without the orbital moments that spin–orbit coupling brings. The real moments on plutonium, and their order, may be quite different, or they may vanish.", "The magnetic order is undecided, since the lowest states are too close to rank with confidence.", "Spin–orbit coupling takes the ground state's density of states at the Fermi level from 0.49 to 0.37 per eV per atom."]}, "run_times": {"this_property": ["Our DFT code, r²SCAN+rVV10 single point with density of states (16 atoms, 180 k-points, 900-point k-mesh for the density of states, spin-polarised): 3.1 min on 16 vCPUs (AMD EPYC)."]}}